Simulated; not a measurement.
{"step": "SiFI3* → SiI3* + F*", "face": "CoSi(100)", "about": "Part of a network of reactions for the thermal atomic layer deposition of CoSi on itself. The slab was cut from the crystal at rev-vdW-DF2's lattice (a = 4.419 Å), and is 7.5 Å thick, with its lowest 50% of atoms held and Co and Si outermost. In rev-vdW-DF2 it had the lowest surface energy, by only 1 to 3%, of 29 endings of 6 low-index faces that aren't polar, each in its smallest cell, at chemical potentials midway between those of the film's equilibria with its two neighbouring solids. In rev-vdW-DF2's tests of this slab with Cl, CO and an adatom, a finer k-mesh than the energies' moved an energy of adsorption by up to 0.008 eV (0.5%), a wider cell (where the site was the same) by 0.005 eV (0.3%), and more held layers by 0.01 eV (0.7%), where the percentages are of those energies' mean size. The clean slab has no moment in rev-vdW-DF2, but r²SCAN+rVV10 has a magnetic state that is 20 meV an atom lower, which isn't used.", "method": "Plane-wave PAW DFT in our DFT code. rev-vdW-DF2 made the structures and vibrations, from starts that learned potentials proposed, and r²SCAN+rVV10, optB88-vdW and RPBE are single points on those structures. optB88-vdW is close kin to rev-vdW-DF2, so their agreement shows little, and RPBE has no dispersion, so it binds large fragments too weakly. A star marks what is adsorbed. Each fragment is alone in its cell on a clean face, where a film that grows is crowded and rough. Energies are electronic, with no zero-point energy unless they say so. The slab is Co48Si48, with its lowest 48 atoms held, in a cell of 1.17 nm² by 25 Å, with a dipole correction. Its k-mesh is 2×2 shifted for structures and 3×3 for energies, which are extrapolated from a Gaussian smearing of 0.2 eV. Each energy had a search for lower electronic states. rev-vdW-DF2's also tested for a magnet, and the other methods have spin only where it found one. Reactants and products are each at their lowest found, and apart, from runs that aren't among those timed here. For a metal complex that any cycle doses, a whole silane, H2, O2, O3 and N2O, that is only among the forms in which it lands from the gas.", "search": "The learned potential PET-MAD began 36 scans and 80 guesses with the bonds half made, and refined the lowest.", "known_errors": ["Against 9 binding energies of H, O and small molecules on Ru, Rh and Ir, derived from measurements, the mean absolute error was 0.33 eV (29% of the mean size) in rev-vdW-DF2, 0.49 (43%) in r²SCAN+rVV10, 0.33 (29%) in optB88-vdW and 0.29 (25%) in RPBE. In rev-vdW-DF2, all of them were too strong. RPBE's error is mostly that of NH₃ and two alkanes, which it binds too weakly or not at all. In rev-vdW-DF2, 7 differences between them of over 0.2 eV (0.61 on average) were 25% off, and 100% had the right sign. So rev-vdW-DF2 missed our pass mark (0.2 eV and 25%, with differences under 50% off and 85% right in sign). Trends between faces are barely tested. No measured case had a halogen, a precursor or a large ligand, or was on Mo or a compound.", "A random 162 steps were searched again on PET-MAD alone, about three times as hard and from another seed. In rev-vdW-DF2 its top was over 0.1 eV lower (about 14% of a typical barrier) in 24, and that much higher in 11. Only 10 of the lower ones were converged saddles that lead to the products, and those were at most 0.5 eV lower.", "As a test of the program alone, VASP made r²SCAN+rVV10 single points on the same structures for 1099 steps of smaller fragments without spin. Its barriers differed from our DFT code's by a mean 0.004 eV (0.6% of their mean size), and by at most 0.03."], "outcome": "Its barrier is unknown, which doesn't show that the step is slow. The search with the potential found no path from these reactants to these products.", "reaction_energy_eV": {"rev-vdW-DF2": 0.2, "r²SCAN+rVV10": 0.21, "optB88-vdW": 0.2, "RPBE": -0.04, "range": "0.25 eV, 154% of their mean size (0.01 eV without RPBE)", "signs": "differ, but only by RPBE's"}, "run_times": ["a search for a fragment's poses with the learned potential PET-MAD (101 atoms): 1,172 s on 16 vCPUs (Intel Xeon).", "a search for a step's saddles with the learned potential PET-MAD (101 atoms): 4,261 s on 16 vCPUs (Intel Xeon)."]}